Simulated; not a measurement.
{"formula": "Ra2B5O9I", "space_group": "Pnn2", "property": "point defect", "of": {"defect": "interstitial O"}, "method": {"name": "r²SCAN supercell at one k-point, searched from several starting structures in PBEsol, corrected for its size, and set against HSE06's band edges", "program": "VASP 6.6.1, with our DFT code for the band edges and the permittivity, and pydefect 0.10.1 for the correction", "known_error": "This sort of defect wasn't checked systematically, but donors' levels deeper than 0.1 eV were 0.4 eV from measured ones on average, and anion vacancies' 0.6 eV; formation energies were 0.5 eV off for Schottky and Frenkel pairs, nearly all in halides, and a like calculation of neutral oxygen vacancies was 0.8 eV off."}, "notes": ["Charges from +2 to −2 were calculated, in a supercell of 136 atoms whose images lie 13.5 Å apart. There, at one mean-value k-point, away from Γ, VASP relaxed 16 defect structures with PBEsol, and then, with r²SCAN, the best at each charge that the defect held. A relaxation stops, often at its first step in the second functional, once it is predicted to gain under 4 meV more in the first or 8 meV in the second, and that gain is counted. One that runs out of steps may have up to 50 meV left. The size correction (after Kumagai and Oba) uses a static permittivity of 6.8 to 7.4 by axis.", "The remaining notes are on the crystal's structure and ground state.", "Nearly all the compounds of Ra from which the hull is built are copies of like elements' compounds, so a missing competing phase is likelier than usual.", "The gap in r²SCAN is typically 20 to 30% too narrow, by our tests.", "With spin–orbit coupling a gap in r²SCAN is usually too narrow, so it needn't be nearer the real one than the gap without."], "caution": "Some of these results are doubtful; see the notes after them.", "structure": {"cell": {"a": 12.027, "b": 11.881, "c": 6.745}, "sites": [["Ra", "4c", 0.0218, 0.2125, 0], ["Ra", "4c", 0.2235, 0.5451, 0.1549], ["B", "4c", 0.0477, 0.7324, 0.4697], ["B", "4c", 0.1763, 0.2963, 0.5], ["B", "4c", 0.216, 0.7156, 0.6782], ["B", "4c", 0.232, 0.8121, 0.3431], ["B", "4c", 0.2571, 0.9851, 0.1334], ["O", "4c", 0.062, 0.2763, 0.418], ["O", "4c", 0.0923, 0.7193, 0.654], ["O", "4c", 0.1212, 0.7542, 0.3134], ["O", "4c", 0.1851, 0.2625, 0.7092], ["O", "4c", 0.1997, 0.4193, 0.4837], ["O", "4c", 0.2168, 0.9342, 0.3009], ["O", "4c", 0.2417, 0.7301, 0.8853], ["O", "4c", 0.2432, 0.0989, 0.0977], ["O", "4c", 0.2326, 0.3, 0.0496], ["I", "2a", 0, 0, 0.6393], ["I", "2b", 0, 0.5, -0.1325]], "relaxed_in": "r²SCAN", "starting_structure": "a guess, made by putting other elements into a known structure and scaling its cell"}, "values": {"host_band_gap_eV": 5.35, "stable_charges": [0, -2], "further_charges_may_be_stable": true, "transition_levels": [{"charges": "0/-2", "above_valence_band_eV": 2.55, "below_conduction_band_eV": 2.8}], "formation_energy_with_fermi_level_at_valence_band_top_eV": {"0": 2.35, "-1": 5.41, "-2": 7.45}, "formation_energy_with_fermi_level_in_mid_gap_eV": 2.1, "growth_for_these_energies": {"favours_the_defect": "most", "chemical_potentials_from_elements_at_0_K_eV": {"O": -2.64}, "in_equilibrium_with": ["the phases into which the crystal would decompose, in its place", "I₂ gas at 1000 K and 1 bar", "solid RaI₂ (structure by analogy)", "solid Ra₂B₁₀O₁₇ (structure by analogy)", "solid RaB₂O₄ (structure by analogy)"]}, "opposite_growth": {"chemical_potentials_from_elements_at_0_K_eV": {"O": -4.32}, "in_equilibrium_with": ["the phases into which the crystal would decompose, in its place", "solid Ra₂B₁₀O₁₇ (structure by analogy)", "solid RaB₂O₄ (structure by analogy)", "solid B₆O from the Materials Project"], "adds_to_formation_energy_eV": 1.68}}, "ground_state": {"method": "r²SCAN", "program": "our DFT code", "energy_above_hull_meV_per_atom": 8, "magnetic_order": "none"}, "notes_on_the_results": {"notes": ["Aligned by the mean electrostatic potential, HSE06's valence-band top lies 0.50 eV below r²SCAN's, and its conduction-band bottom 0.17 eV above r²SCAN's, whose gap is 4.68 eV with the supercell's settings. These values leave out spin–orbit coupling, which narrows the ground state's gap by 0.15 eV. Unless it is said below, a deep level stays put while those edges move, so its depth changes by that edge's shift.", "The level (0/−2) takes more than one electron at once (negative U), and there the charge −1 lies 0.51 eV higher.", "At a charge of −2, it has 1 B at 1.44 Å, and one I atom has moved 0.7 Å away from it. At a charge of 0, it has 1 I at 1.96 Å. At a charge of +2, it has 1 I at 1.86 Å, and one I atom has moved 1.3 Å away from it.", "These energies put the crystal 8 meV per atom above its competing phases of other formulas, which is within the functional's error, so it is taken as level with them, which narrows the chemical potentials' range or fixes them. From its element at 0 K, whatever else that would form, it costs 2.64 eV less.", "The following capture's numbers are only for information, and aren't settled, since the energy of one of its two charges isn't. At a charge of +2 the defect can capture an electron from the conduction-band bottom, which frees 4.72 eV. The atoms then move, by 10.9 amu^½ Å in mass-weighted distance, and give 2.33 eV to phonons, so the emission peaks at 2.39 eV. Of that relaxation, 0.27 eV is the correction for the cell's size, mostly for the ions' polarisation beyond it. The motion and its forces are only those within the cell. By the forces that set off that motion, the phonons' mean energy is 53 meV, and so the Huang–Rhys factor is 44. That makes the band 0.83 eV wide at half its height in the cold, and 0.94 eV at 300 K. The two states' parabolas cross 0.61 eV up, which is the classical barrier to capture without light. Any error in HSE06's gap passes into these energies. This capture is at the level (+2/+1), 0.63 eV above the valence-band top and 4.72 eV below the conduction-band bottom. That isn't among the levels above, since the state at a charge of +1 misses being stable by 0.11 eV where it comes nearest. In that state, with one unpaired electron and 67% of the atoms' spin on one I and one O, it has 1 I at 1.90 Å, and one I atom has moved 0.7 Å away from it.", "At a charge of +2, but for the move of the valence-band top to HSE06's, holes are bound hardly more deeply than in the perfect crystal, if at all, and may lie on the host. So that charge isn't counted. Whether a charge more positive than 0 is stable isn't known, since that turns on an energy that this method can't give.", "These numbers aren't settled, and are only for information. With the Fermi level at the valence-band top, the formation energy came out at 1.31 eV at a charge of +2 and 1.94 eV at +1. Counted from the valence-band top, the runs put the level (+2/0) at 0.52 eV.", "I₂ and O₂ are taken as no richer than at 1000 K and 1 bar, and all else is at 0 K. With the Fermi level less than 1.62 eV below the conduction-band bottom its energy is below zero, so it would form until it had pushed the Fermi level back.", "Each charge's spin was chosen at a k-point that splits degenerate levels, and in PBEsol unless another came close there, so a higher one may be the true one. Only its likeliest places were calculated, so a lower one may have been missed. Only the nearest neighbours are listed, so longer bonds may be left out. HSE06 often makes so wide a gap too narrow, by a few tenths of an eV or, in the widest, by over 2 eV, so levels may lie further from one edge or both than is given, and one just inside the true gap may be missed. The edges' error also passes into the formation energies of charged states, and of those with a shallow or localised carrier.", "The remaining notes are on the crystal's structure and ground state.", "The crystal's relaxation moved far from the starting structure.", "The ground state's band edges weren't searched for again with spin–orbit coupling, so its gap with that may be too wide."]}, "run_times": {"this_property": ["Our DFT code, r²SCAN single point (68 atoms, 12 k-points): 42 s on 16 vCPUs (Intel Xeon).", "Our DFT code, HSE06 single point with band energies (68 atoms, 4 k-points, bands at 1 k-point): 6.4 min on 32 vCPUs (Intel Xeon).", "Our DFT code, r²SCAN single point with band energies (68 atoms, 45 k-points, bands at 4 k-points): 2.2 min on 16 vCPUs (Intel Xeon).", "Our DFT code, r²SCAN DFPT Γ-point phonons, permittivity and Born charges with their ground state (68 atoms, 12 k-points, 96-point k-mesh for the field's response in a reduced basis): 90 min on 32 vCPUs (Intel Xeon).", "pydefect, finite-size charge corrections, 19 runs: 2 to 3 s each on 4 vCPUs, summing to 39 s.", "Its runs, timed or not, include those on the perfect crystal, and any on an element, but not those behind its hull of competing phases."]}}